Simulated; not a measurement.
{"formula": "Na2MgCl4", "space_group": "Pbam", "property": "surface energy and band edges", "of": {"face": "(0 1 0)", "terminations": ["Na, with Cl at 0.17 Å beneath it as cut", "Cl, with Mg at 0.53 Å beneath it as cut"]}, "method": {"name": "r²SCAN on a slab, with HSE06 for the band edges that are marked so", "program": "dft", "known_error": "In our tests on ten faces, ionisation energies were on average 0.4 eV off in HSE06 and 0.8 in r²SCAN, and up to 1.1 and 1.7 too low (MgO), and seven faces' affinities 0.3 and 0.4 eV off on average, and up to 0.9 and 1.2; the surface energy is untested."}, "notes": ["The band edges are the crystal's own, and leave out the face's states in the gap, which either side may hold.", "The cut breaks 11.5 Na–Cl (2.88 to 3.43 Å) and 3.8 Mg–Cl (2.47 Å) bonds per nm², for the two new faces together.", "The slab's two sides differ, so its energy and stress are their means, and any pair of numbers is in the order of the terminations.", "The slab is bare and stoichiometric. A learned potential (PET-OMat) chose its cut and starting positions, from which r²SCAN relaxed it, with its middle held. A reconstruction may have been missed.", "The remaining notes are on the crystal's structure and ground state.", "The gap of a halide in r²SCAN is typically 25 to 35% too narrow, by our tests."], "caution": "The crystal's structure or ground state is in some doubt; see the notes after the results.", "values": {"mean_surface_energy_J_per_m2": 0.28, "ionisation_energy_eV": [7.73, 7.85], "electron_affinity_eV": [1.93, 2.05], "ionisation_energy_hse06_eV": [8.3, 8.43], "electron_affinity_hse06_eV": [1.9, 2.03], "filled_surface_states_above_valence_top_eV": 0.61, "mean_tensile_surface_stress_averaged_over_directions_N_per_m": 0.2, "outer_atoms_move_out_from_slab_middle_A": [{"Na": -0.48}, {"Cl": 0.12}]}, "structure": {"cell": {"a": 6.88, "b": 11.881, "c": 3.799}, "sites": [["Na", "4g", 0.0838, 0.3193, 0], ["Mg", "2b", 0, 0, 0.5], ["Cl", "4g", 0.2373, 0.0443, 0], ["Cl", "4h", 0.1218, 0.8046, 0.5]], "relaxed_in": "r²SCAN", "starting_structure": "a calculated one from the Materials Project", "slab": {"atoms": 28, "thickness_A": 23.8, "surface_cell": {"a": 3.8, "b": 6.88, "gamma": 90.0}}}, "ground_state": {"method": "r²SCAN", "program": "dft", "energy_above_hull_meV_per_atom": 8, "magnetic_order": "none"}, "notes_on_the_results": {"notes": ["Another cut of this face gives 0.32 J/m².", "The remaining notes are on the crystal's structure and ground state.", "Learned potentials relaxed some other structures of this formula and put them higher, and DFT didn't calculate them, so one may still be lower."]}, "run_times": {"this_property": ["The learned potential PET-OMat, first guess at the structure, which DFT may not use (14 atoms): 9 s on 4 vCPUs (AMD EPYC).", "The learned potential PET-OMat, screening and relaxations of candidate slabs, 3 runs (at most 128 atoms): from 50 s (1 face) to 8.8 min (12 faces) on 16 vCPUs, summing to 11 min.", "r²SCAN relaxation in a fixed cell (56 atoms, 6 k-points, cell with vacuum, 5 steps): 24 s on 16 vCPUs (AMD EPYC).", "r²SCAN single point (56 atoms, 6 k-points, cell with vacuum): 3 s on one H100 GPU.", "r²SCAN single point, 2 runs (14 atoms): 6 s (54 k-points) and 12 s (48 k-points) on 4 vCPUs (Intel Xeon 6975P-C).", "r²SCAN relaxation in a fixed cell, 6 runs (cell with vacuum): from 9 s (14 atoms, 15 k-points, 4 steps) to 45 s (84 atoms, 6 k-points, 4 steps) on 16 vCPUs (AMD EPYC), summing to 2.1 min.", "r²SCAN relaxation in a fixed cell (14 atoms, 15 k-points, cell with vacuum, 4 steps): 20 s on 4 vCPUs (AMD EPYC).", "r²SCAN single point, 5 runs (cell with vacuum): from 9 s (56 atoms, 2 k-points) to 31 s (84 atoms, 6 k-points) on 16 vCPUs (AMD EPYC), summing to 85 s.", "r²SCAN single point, 8 runs: from 10 s (14 atoms, 48 k-points) to 37 s (28 atoms, 12 k-points, cell with vacuum) on 4 vCPUs (AMD EPYC), summing to 2.8 min.", "r²SCAN single point with band energies, 4 runs (cell with vacuum): from 19 s (28 atoms, 18 k-points, bands at 26 k-points) to 93 s (84 atoms, 6 k-points, bands at 17 k-points) on 16 vCPUs (AMD EPYC), summing to 3.0 min.", "r²SCAN single point with band energies, 2 runs (14 atoms, bands at 1 k-point): 6 s (20 k-points) and 7 s (30 k-points) on 4 vCPUs (AMD EPYC).", "HSE06 single point with band energies (14 atoms, 20 k-points, bands at 2 k-points): 12 s on 16 vCPUs (AMD EPYC).", "HSE06 single point, 4 runs (cell with vacuum): from 15 s (14 atoms, 8 k-points) to 78 s (28 atoms, 8 k-points) on 16 vCPUs (AMD EPYC), summing to 2.6 min.", "Together these used 5.7 vCPU-hours and 3 s of an H100.", "These runs were for 4 cuts of its faces together."]}}